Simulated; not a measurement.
{"formula": "Hf6N5", "space_group": "C2/m", "property": "plasma frequency and Fermi velocity", "method": {"name": "r²SCAN", "program": "The DFT code and BoltzTraP2 26.3.1", "known_error": "In our tests on 28 metals, its plasma frequencies missed the measured ones by 13% in the median and were mostly too high, most of all in the magnets Fe and FeSn, at 1.7 and 2.6 times the measured."}, "notes": ["BoltzTraP2 interpolated the bands from 3312 irreducible k-points. The sums over the Fermi surface are at 300 K, without spin–orbit coupling. The plasma frequency is Drude's, unscreened. All electrons are taken to have one mean free path λ, which isn't calculated. Correlations that make electrons heavier are left out."], "structure": {"cell": {"a": 5.546, "b": 9.589, "c": 5.539, "beta": 109.67}, "sites": [["Hf", "4i", 0.2456, 0, 0.7535], ["Hf", "8j", 0.2481, 0.1703, 0.2484], ["N", "2a", 0, 0, 0], ["N", "4g", 0, 0.332, 0], ["N", "4h", 0, 0.1642, 0.5]], "relaxed_in": "r²SCAN", "starting_structure": "a calculated one, made by putting other elements into a structure from the Materials Project or the Crystallography Open Database and relaxing it with the learned potential PET-OMat"}, "values": {"plasma_frequency_eV": 3.99, "rms_fermi_velocity_1e5_m_per_s": 4.81, "resistivity_times_mean_free_path_1e-16_ohm_m2": 15.9, "lowest_plasma_frequency_eV": 3.46, "highest_plasma_frequency_eV": 4.27, "resistivity_times_mean_free_path_along_best_axis_1e-16_ohm_m2": 14.3, "resistivity_times_mean_free_path_along_worst_axis_1e-16_ohm_m2": 19.3}, "ground_state": {"method": "r²SCAN", "program": "dft", "energy_above_hull_meV_per_atom": 39, "magnetic_order": "none"}, "notes_on_the_results": {"notes": ["The plasma frequency is 4.27 eV along b, 4.20 at 5° from the normal to the bc plane and 3.46 at 5° from c, with a root mean square of 3.99.", "The resistivity times λ is 14.3 × 10⁻¹⁶ Ω m² along b, 15.0 at 8° from the normal to the bc plane and 19.3 at 8° from c, with a harmonic mean of 15.9."]}, "run_times": {"this_property": ["r²SCAN single point with band energies, 8 runs (11 atoms, 288 k-points): from 10 s (bands at 165 k-points) to 42 s (bands at 1,656 k-points) on 16 vCPUs (AMD EPYC), summing to 3.1 min.", "BoltzTraP2, band interpolation and Boltzmann transport, 3 runs (11 atoms, 6 bands): from 5 s (165 irreducible k-points) to 9 s (1,233 irreducible k-points) on 4 vCPUs (Intel Xeon), summing to 20 s.", "BoltzTraP2, band interpolation and Boltzmann transport (11 atoms, 6 bands, 3,312 irreducible k-points): 28 s on 32 vCPUs (Intel Xeon).", "Together these used 66 vCPU-minutes."]}}